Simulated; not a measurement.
{"formula": "FrRb3I4", "space_group": "Cmmm", "property": "electric field gradients and quadrupole couplings", "method": {"name": "r²SCAN+rVV10", "program": "dft", "known_error": "In our tests on 74 crystals, 83 quadrupole couplings of various elements lay typically 10% from the measured ones, and within 25% four times in five, though small ones can be far off."}, "notes": ["The gradients are for atoms at rest. Vzz is the tensor's principal value of largest size. A coupling is the size of eQVzz/h, for the isotope's tabulated quadrupole moment Q (Stone, IAEA, INDC(NDS)-0833, 2021). A site's number counts its element's sites in the structure's order.", "Spin–orbit coupling is left out, which can move the gradients at and beside I. In our tests it moved some heavy elements' by next to nothing, and Bi's in Bi₂Se₃ by over half.", "We haven't compared a gradient at Fr with measurement, so the known error doesn't cover it.", "The remaining notes are on the crystal's structure and ground state.", "Nearly all the compounds of Fr from which the hull is built are copies of like elements' compounds, so a missing competing phase is likelier than usual.", "The gap of a halide in r²SCAN+rVV10 is typically 25 to 35% too narrow, by our tests.", "With spin–orbit coupling a gap in r²SCAN+rVV10 is usually too narrow, so it needn't be nearer the real one than the gap without."], "caution": "Some of these results are doubtful; see the notes after them.", "values": {"sites": {"Fr": {"Vzz_1e21_V_per_m2": 3.07, "asymmetry": 0.83}, "Rb1": {"Vzz_1e21_V_per_m2": -0.49, "asymmetry": 0.81, "isotope": "87Rb", "quadrupole_coupling_size_MHz": 1.57, "highest_NQR_line_MHz": 0.865}, "Rb2": {"Vzz_1e21_V_per_m2": -0.68, "asymmetry": 0.86, "isotope": "87Rb", "quadrupole_coupling_size_MHz": 2.2, "highest_NQR_line_MHz": 1.23}, "I1": {"Vzz_1e21_V_per_m2": 2.89, "asymmetry": 0.08, "Vzz_axis": "along b (towards a neighbouring Rb)", "isotope": "127I", "quadrupole_coupling_size_MHz": 48.0, "highest_NQR_line_MHz": 14.4}, "I2": {"Vzz_1e21_V_per_m2": -2.86, "asymmetry": 0.13, "Vzz_axis": "along b (along its bonds to Fr and Rb)", "isotope": "127I", "quadrupole_coupling_size_MHz": 47.6, "highest_NQR_line_MHz": 14.2}}}, "structure": {"cell": {"a": 10.558, "b": 14.886, "c": 5.246}, "sites": [["Fr", "2a", 0, 0, 0], ["Rb", "2b", 0.5, 0, 0], ["Rb", "4f", 0.25, 0.25, 0.5], ["I", "4h", 0.2643, 0, 0.5], ["I", "4i", 0, 0.257, 0]], "relaxed_in": "r²SCAN+rVV10", "starting_structure": "a guess, made by putting other elements into another crystal's structure, with its cell estimated from like compounds, by learned potentials and a fit to DFT's volumes"}, "ground_state": {"method": "r²SCAN+rVV10", "program": "dft", "energy_above_hull_meV_per_atom": 21, "magnetic_order": "none"}, "notes_on_the_results": {"notes": ["By Löwdin's projections, I1's p orbital along the axis of Vzz holds 1.92 electrons, and the two across it 1.92 each on average; I2's p orbital along the axis of Vzz holds 1.92 electrons, and the two across it 1.92 each on average. These counts move charge from anions to cations, so they compare only between sites with like neighbours, and to about 0.03 electron. In our tests an imbalance of under 0.2 electron followed the gradient poorly.", "Where the asymmetry is near 1, Vzz's sign and axis say little."]}, "run_times": {"this_property": ["r²SCAN+rVV10 single point with electric field gradients (8 atoms, 96 k-points): 23 s on 4 vCPUs (AMD EPYC).", "r²SCAN+rVV10 single point (8 atoms, 96 k-points): 25 s on 4 vCPUs (AMD EPYC).", "Together these used 3.2 vCPU-minutes."]}}